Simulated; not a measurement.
{"formula": "Sr5Sn2Bi2", "space_group": "Cmce", "property": "Bader charges", "method": {"name": "r²SCAN+rVV10, with Bader's analysis of the density", "program": "our DFT code", "known_error": "In our tests on over 100 crystals, our DFT code's and VASP's mean charges of an element differed by 0.01 e in the median, and by about 0.3 e at most, in perchlorates, where our DFT code's match a calculation with all the electrons."}, "notes": ["A Bader charge is not an oxidation state: in a salt it's usually smaller, and in an alloy it also counts how the atoms share the space.", "Our own script averages the atoms' charges, and gives any maximum of the density on a bond between two like atoms of a non-metal or metalloid to those atoms.", "Electrons between the atoms, as in an electride, count as an atom's unless the density has a maximum there.", "The values leave out spin–orbit coupling."], "caution": "The crystal's structure or ground state is in some doubt; see the notes after the results.", "structure": {"cell": {"a": 17.223, "b": 8.798, "c": 8.769}, "sites": [["Sr", "4a", 0, 0, 0], ["Sr", "16g", 0.1437, 0.1731, 0.3299], ["Sn", "8f", 0, 0.1133, 0.6141], ["Bi", "8d", 0.1991, 0, 0]], "relaxed_in": "r²SCAN+rVV10", "starting_structure": "a calculated one from the Alexandria database"}, "values": {"mean_charges_e": {"Sr": 1.36, "Sn": -1.47, "Bi": -1.92}, "mean_basin_volumes_Å3": {"Sr": 22.6, "Sn": 50.8, "Bi": 59.0}}, "ground_state": {"method": "r²SCAN+rVV10", "program": "our DFT code", "energy_above_hull_meV_per_atom": 48, "magnetic_order": "antiferromagnetic"}, "notes_on_the_results": {"notes": ["The remaining notes are on the crystal's structure and ground state.", "DFT often gives a metal weak moments that the real one lacks, so this one's may not be real.", "The ground state's bands, in r²SCAN+rVV10, touch or overlap only slightly, and that functional can close a real gap.", "Spin–orbit coupling takes the ground state's density of states at the Fermi level from 0.18 to 0.36 per eV per atom."]}, "run_times": {"this_property": ["Our DFT code, r²SCAN+rVV10 single point with Bader charges (36 atoms, 64 k-points, spin-polarised): 6.2 min on 16 vCPUs (Intel Xeon)."]}}